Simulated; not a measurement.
{"formula": "Mg14CrSb", "space_group": "P-6m2", "property": "electric field gradients and quadrupole couplings", "method": {"name": "r²SCAN", "program": "dft", "known_error": "In our tests on 74 crystals, none a known magnet or with a U, 83 quadrupole couplings lay typically 10% from the measured ones, but small ones can be far off, and in four salts with nearly degenerate d orbitals Fe's Mössbauer splittings were mostly 1.6 to 3 times too large."}, "notes": ["The gradients are for atoms at rest. Vzz is the tensor's principal value of largest size. A coupling is the size of eQVzz/h, for the isotope's tabulated quadrupole moment Q (Stone, IAEA, INDC(NDS)-0833, 2021). A site's number counts its element's sites in the structure's order.", "Spin–orbit coupling is left out, which can move the gradients at and beside Sb. In our tests it moved some heavy elements' by next to nothing, and Bi's in Bi₂Se₃ by over half.", "The remaining notes are on the crystal's structure and ground state.", "r²SCAN puts the magnetic metals Cr, Fe and Co too low in energy beside many of their compounds, so one that has been made can seem unstable, most of all where that element is among its competing phases.", "r²SCAN can give a metal moments that are too large, or that the real one lacks, and can choose the wrong order."], "caution": "Some of these results are doubtful; see the notes after them.", "values": {"sites": {"Mg1": {"Vzz_1e21_V_per_m2": -0.03}, "Mg2": {"Vzz_1e21_V_per_m2": -0.46, "asymmetry": 0.41, "isotope": "25Mg", "quadrupole_coupling_size_MHz": 2.2, "highest_NQR_line_MHz": 0.64}, "Mg3": {"Vzz_1e21_V_per_m2": 0.96, "asymmetry": 0.15, "isotope": "25Mg", "quadrupole_coupling_size_MHz": 4.62, "highest_NQR_line_MHz": 1.38}, "Mg4": {"Vzz_1e21_V_per_m2": 0.59, "asymmetry": 0.38, "isotope": "25Mg", "quadrupole_coupling_size_MHz": 2.83, "highest_NQR_line_MHz": 0.827}, "Cr": {"Vzz_1e21_V_per_m2": null}, "Sb": {"Vzz_1e21_V_per_m2": 4.99, "asymmetry": 0.11, "Vzz_axis": "along c", "isotope": "121Sb", "quadrupole_coupling_size_MHz": 65.5, "highest_NQR_line_MHz": 19.6}}}, "structure": {"cell": {"a": 6.317, "c": 10.204}, "sites": [["Mg", "2g", 0, 0, 0.2501], ["Mg", "3j", 0.8336, 0.1664, 0], ["Mg", "3k", 0.834, 0.166, 0.5], ["Mg", "6n", 0.4992, 0.5008, 0.245], ["Cr", "1c", "1/3", "2/3", 0], ["Sb", "1d", "1/3", "2/3", 0.5]], "relaxed_in": "r²SCAN", "starting_structure": "a calculated one from the Alexandria database"}, "ground_state": {"method": "r²SCAN", "program": "dft", "energy_above_hull_meV_per_atom": 81, "magnetic_order": "antiferromagnetic"}, "notes_on_the_results": {"notes": ["In 10²¹ V/m², Vzz comes out as +0.09 (asymmetry 0.83) at Cr. That isn't given as a value, since it changes much with the k-points.", "At Sb, a coarser mesh of k-points changes the gradient by 7%.", "By Löwdin's projections, Sb's p orbital along the axis of Vzz holds 1.55 electrons, and the two across it 1.59 each on average. These counts move charge from anions to cations, so they compare only between sites with like neighbours, and to about 0.03 electron. In our tests an imbalance of under 0.2 electron followed the gradient poorly.", "At Mg1, Mg2, Mg3 and Mg4, a coarser mesh of k-points may change the gradient by up to a quarter, or by 0.04 × 10²¹ V/m² where it is small.", "At Mg1 the asymmetry comes out as 0.19, and 25Mg's coupling and highest NQR line as 0.165 and 0.049 MHz. Only Vzz is given as a value, and it shows only that the gradient is near zero, since in a metal so small a one may be mostly the k-mesh's noise.", "The gradients are those of the magnetic state, whose order, uneven filling of the orbitals or slight distortion can give a site a gradient or an asymmetry that the structure's symmetry forbids. Where it makes a site's atoms differ, the largest is given. Vzz runs from +0.91 to +0.96 at Mg3. An NQR line leaves out the hyperfine field of that order, which would split it.", "Where the asymmetry is near 1, Vzz's sign and axis say little.", "The remaining notes are on the crystal's structure and ground state.", "A non-collinear magnetic order, of which none was calculated, is likely to be lower.", "In its magnetic order, a distortion strains the crystal by up to 0.3%, which is averaged out in the structure that is given."]}, "run_times": {"this_property": ["r²SCAN single point with electric field gradients, 2 runs (32 atoms, spin-polarised): 87 s (90 k-points) and 2.0 min (144 k-points) on 16 vCPUs (Intel Xeon).", "r²SCAN single point (32 atoms, 320 k-points, spin-polarised): 2.9 min on 16 vCPUs (AMD EPYC).", "Together these used 1.7 vCPU-hours."]}}